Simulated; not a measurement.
{"formula": "Ni2InSn2", "space_group": "Pmmn", "property": "Bader charges", "method": {"name": "r²SCAN, with Bader's analysis of the density", "program": "our DFT code", "known_error": "In our tests on over 100 crystals, our DFT code's and VASP's mean charges of an element differed by 0.01 e in the median, and by about 0.3 e at most, in perchlorates, where our DFT code's match a calculation with all the electrons."}, "notes": ["Sites are numbered by element in the order of the structure's list, and are given only where an element's atoms differ by 0.05 e or more.", "A Bader charge is not an oxidation state: in a salt it's usually smaller, and in an alloy it also counts how the atoms share the space.", "Our own script averages the atoms' charges, and gives any maximum of the density on a bond between two like atoms of a non-metal or metalloid to those atoms.", "Electrons between the atoms, as in an electride, count as an atom's unless the density has a maximum there.", "The values leave out spin–orbit coupling."], "values": {"mean_charges_e": {"Ni": -0.41, "In": 0.4, "Sn": 0.22}, "charges_of_unlike_sites_e": {"Ni1": -0.35, "Ni2": -0.48, "Sn1": 0.25, "Sn2": 0.18}, "mean_basin_volumes_Å3": {"Ni": 14.3, "In": 18.4, "Sn": 21.5}}, "structure": {"origin_choice": 2, "cell": {"a": 4.39, "b": 4.476, "c": 9.167}, "sites": [["Ni", "2a", 0.25, 0.25, 0.0059], ["Ni", "2a", 0.25, 0.25, 0.3362], ["In", "2b", 0.25, 0.75, 0.172], ["Sn", "2b", 0.25, 0.75, 0.497], ["Sn", "2b", 0.25, 0.75, 0.8334]], "relaxed_in": "r²SCAN", "starting_structure": "a calculated one from the Alexandria database"}, "ground_state": {"method": "r²SCAN", "program": "our DFT code", "energy_above_hull_meV_per_atom": 93, "magnetic_order": "none"}, "run_times": {"this_property": ["Our DFT code, r²SCAN single point with Bader charges (10 atoms, 486 k-points): 69 s on 4 vCPUs (Intel Xeon)."]}}